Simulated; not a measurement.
{"formula": "C8H6AgN3", "space_group": "P2_1/c", "property": "band gap", "method": {"name": "HSE06, without phonons or spin–orbit coupling, but for the values that name the coupling", "program": "dft", "known_error": "In our tests on 80 compounds of Cu or Ag, HSE06 missed the measured gap by 0.35 eV on average, and was usually too narrow."}, "notes": ["Coordinates of k are in the reciprocal axes of the conventional cell."], "structure": {"cell": {"a": 6.429, "b": 13.018, "c": 10.419, "beta": 124.6}, "sites": [["Ag", "4e", 0.0771, 0.0385, 0.2388], ["C", "4e", 0.0597, 0.2307, 0.8729], ["C", "4e", 0.16, 0.1556, 0.9867], ["C", "4e", 0.2131, 0.0627, 0.6477], ["C", "4e", 0.4147, 0.1274, 0.0634], ["C", "4e", 0.4334, 0.2486, 0.3984], ["C", "4e", 0.4353, 0.068, 0.6568], ["C", "4e", 0.4487, 0.6782, 0.485], ["C", "4e", 0.4746, 0.5488, 0.3169], ["N", "4e", 0.1912, 0.2207, 0.3276], ["N", "4e", 0.2376, 0.5109, 0.2478], ["N", "4e", 0.4003, 0.0022, 0.2367], ["H", "4e", 0.0394, 0.1186, 0.0146], ["H", "4e", 0.0422, 0.107, 0.5772], ["H", "4e", 0.1374, 0.753, 0.6861], ["H", "4e", 0.2504, 0.6613, 0.4318], ["H", "4e", 0.462, 0.7086, 0.1395], ["H", "4e", 0.4864, 0.1174, 0.5958]], "relaxed_in": "r²SCAN+rVV10", "starting_structure": "a measured one from the Crystallography Open Database"}, "values": {"band_gap_eV": 3.13, "gap_type": "indirect", "valence_top_at": "zone-boundary point k = (0.5, 0, 0)", "conduction_bottom_at": "Γ", "least_direct_gap_eV": 3.28, "least_direct_gap_at": "Γ", "band_gap_with_spin_orbit_eV": 3.12}, "ground_state": {"method": "r²SCAN+rVV10", "program": "dft", "energy_above_hull_meV_per_atom": 232, "band_gap_eV": 2.28, "magnetic_order": "none"}, "notes_on_the_results": {"notes": ["The gap with spin–orbit coupling is HSE06's, less the 0.01 eV that the coupling takes from the gap in r²SCAN on this structure."]}, "run_times": {"this_property": ["HSE06 single point with band energies (72 atoms, 12 k-points, bands at 5 k-points): 36 s on 32 vCPUs (AMD EPYC).", "r²SCAN single point, 2 runs (72 atoms): 10 s (12 k-points) and 21 s (60 k-points) on 16 vCPUs (AMD EPYC).", "r²SCAN single point with band energies, 3 runs (72 atoms, 12 k-points): from 18 s (bands at 21 k-points) to 35 s (bands at 64 k-points) on 16 vCPUs (AMD EPYC), summing to 87 s.", "r²SCAN+SOC single point with band energies (72 atoms, 12 k-points, with a search for the band edges over many further k-points): 44 s on 16 vCPUs (AMD EPYC).", "Together these used 62 vCPU-minutes.", "Of these, the runs added for a study of the band edges with spin–orbit coupling (methods run: r²SCAN, r²SCAN+SOC) used 43 vCPU-minutes.", "A calculation may also rest on runs that weren't added for it."]}}